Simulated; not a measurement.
{"subject": "Segregation of S in place of Sc to the metastable form of the coincidence interface of Al3Sc(111) with N-terminated wurtzite AlN(000-1)", "series": ["Guests in place of Sc at the metastable form of the coincidence interface of Al3Sc(111) with N-terminated wurtzite AlN(000-1), in which the guest changes", "S in place of Sc at the interfaces of Al3Sc (L12), in which the other material or the faces that meet changes"], "method": "Plane-wave PAW r²SCAN, at a cutoff of 510 eV, with no spin–orbit coupling, zero-point energy or entropy. The periodic cell has 212 sites and one guest for every 1.16 nm² of the interface, 11.6 Å from its images. Its size is fixed, and its second interface, whose atoms are held, is 16.5 Å away across the Al3Sc. The learned potential PET-MAD proposed forms at the interface from 44 starts. r²SCAN relaxed 6 of those forms, mostly the likeliest to be lowest. The perfect crystal, in a cell of 108 sites, was searched likewise. Throughout, the perfect crystal included, the guest replaces one Sc atom. It may prefer another sort of site, which isn't compared here. A guest beside a vacancy wasn't tried, and a large one may lie lower there. Nor was it tried on the sites of the AlN or inside that, where it may lie lower. Relaxations ran to 0.015 eV/Å, looser than the program's default, on 4 k-points with a Gaussian smearing of 0.25 eV. Each energy is a single point on 20 k-points, at a smearing of 0.15 eV, with a search for lower electronic states, extrapolated to no smearing. In those the program solves a few k-points and interpolates to the rest, which isn't its default, and the search's trials take a coarser mesh. The other cells' meshes are about as dense. The other methods are such single points on r²SCAN's lowest structures, scaled to their own volume of Al3Sc: PBEsol (480 eV, lengths × 0.9961) and RPBE (480 eV, lengths × 1.0128). Neighbours are an element's atoms up to 1.25 times as far as its nearest. A Bader charge is left out where the program warned that the basins are ill-defined. A segregation energy is a form's energy less that of the guest's lowest form in the perfect crystal, so a negative one means that the interface binds it. Whether the guest would dissolve or precipitate isn't tested.", "known_errors": "In our tests on 6 cases at interfaces, twice the area moved the lowest segregation energy by 0.04 eV on average (8% of the mean size, and at most 0.11 eV), and the change in the work of separation by 0.07 eV on average (8% of the mean size, and at most 0.18 eV). Harder searches on other potentials found a form over 0.05 eV lower, in the bulk or at the interface, in none of 20 random cases, and on the faces in 4 of 20. None of those tests had a compound wire or SiO2. ", "lab_check": "Too few measurements could be compared to pass or fail our segregation energies at interfaces. Against the only one, a loosely measured enthalpy at Al's interface with Al₂O₃, r²SCAN bound the guest too weakly, by 57% of the measured size.", "clean_interface": {"method": "r²SCAN", "surface_cells_of_wire_and_partner": [4, 13], "angle_between_their_shortest_lattice_vectors_deg": 13.9, "wire_strain_percent": 0, "partner_principal_strains_percent": [3.2, 3.2], "wire_thickness_A": 16.5, "partner_thickness_A": 10.2, "wire_atoms_in_a_full_layer": 16, "wire_atoms_added_at_the_interface": 12, "wires_outer_layers": [{"atoms": 13, "spacing_from_the_partners_first_layer_A": 1.98}], "pairs_across_the_interface": {"Al-Al": {"shortest_A": 2.92}, "Al-N": {"shortest_A": 1.94, "within_2.3_A": {"pairs_per_nm2": 7.8, "mean_A": 1.95}}, "Sc-Al": {"shortest_A": 3.03, "within_3.49_A": {"pairs_per_nm2": 10.4, "mean_A": 3.23}}, "Sc-N": {"shortest_A": 2.09, "within_2.89_A": {"pairs_per_nm2": 3.5, "mean_A": 2.12}}}, "work_of_separation_J_m2": 3.6, "parted_face": "The faces keep the interface's own arrangement or number of atoms, so they aren't both perfect.", "work_of_adhesion_against_a_perfect_face_J_m2": 3.08, "work_of_parting_one_layer_within_the_wire_J_m2": 1.9, "found_by": "learned potentials' searches over translations and the number of the wire's formula units, with the lowest forms relaxed in r²SCAN. The orientation and termination were chosen, and the interface was kept sharp.", "antisites": "The clean interface already has Al on a site of the crystal's Sc (0.9 Å from the plane). Sites here are named by their atoms in the clean cell. So a guest or vacancy in such an atom's place is really on the other sublattice, and its binding includes that antisite's removal, while the other element in its place restores the crystal's order."}, "doubts": ["Some of these results are doubtful; see the notes after them."], "in_the_perfect_crystal": [{"form": "in place of Sc", "r²SCAN": {"site_without_the_guest": {"neighbours": "12 Al at a mean 2.89 Å", "Voronoi_volume_A3": 17.1}, "guest_off_that_site_A": 1.25, "guest_to_neighbours_A": {"Al": [2.34, 2.35, 2.35, 2.35], "Sc": [2.81]}, "guest_Voronoi_volume_A3": 16.5, "largest_move_of_the_host_A": 0.17, "guest_Bader_charge_e": -2.08}}], "at_the_interface": [{"form": "in place of Sc, 1.6 Å from the plane", "such_places_per_nm2": 0.86, "r²SCAN": {"site_without_the_guest": {"neighbours": "1 N at a mean 2.10 Å and 10 Al at a mean 3.10 Å", "Voronoi_volume_A3": 19.5}, "guest_off_that_site_A": 1.43, "guest_to_neighbours_A": {"Al": [2.35, 2.44], "Sc": [2.47, 2.49], "N": [3.22, 3.36, 3.38]}, "guest_Voronoi_volume_A3": 20.3, "largest_move_of_the_host_A": 0.93, "guest_Bader_charge_e": -1.59, "segregation_energy_eV": -3.64}}, {"form": "in place of Sc, 1.3 Å from the plane", "such_places_per_nm2": 0.86, "r²SCAN": {"site_without_the_guest": {"neighbours": "1 N at a mean 2.09 Å and 8 Al at a mean 2.98 Å", "Voronoi_volume_A3": 19.3}, "guest_off_that_site_A": 1.47, "guest_to_neighbours_A": {"Al": [2.26], "Sc": [2.47, 2.48], "N": [2.97, 3.18, 3.39]}, "guest_Voronoi_volume_A3": 20.7, "largest_move_of_the_host_A": 0.47, "guest_Bader_charge_e": -1.46, "segregation_energy_eV": -2.84}}, {"form": "off its site, 2.0 Å from the plane, with one Sc site (the roomiest) left empty 1.5 Å away", "such_places_per_nm2": 0.86, "r²SCAN": {"site_without_the_guest": {"neighbours": "1 N at a mean 2.21 Å", "Voronoi_volume_A3": 23.0}, "guest_off_that_site_A": 1.54, "guest_to_neighbours_A": {"Al": [2.43, 2.49], "Sc": [2.47, 2.56]}, "guest_Voronoi_volume_A3": 23.5, "largest_move_of_the_host_A": 0.93, "guest_Bader_charge_e": -1.52, "segregation_energy_eV": -2.68}}, {"form": "in place of Sc, 1.2 Å from the plane", "such_places_per_nm2": 0.86, "r²SCAN": {"site_without_the_guest": {"neighbours": "1 N at a mean 2.09 Å and 10 Al at a mean 3.07 Å", "Voronoi_volume_A3": 19.0}, "guest_off_that_site_A": 1.29, "guest_to_neighbours_A": {"Al": [2.26, 2.33], "Sc": [2.49], "N": [2.94, 3.22, 3.22]}, "guest_Voronoi_volume_A3": 20.1, "largest_move_of_the_host_A": 0.5, "guest_Bader_charge_e": -1.57, "segregation_energy_eV": -2.64}}, {"form": "off its site, 1.8 Å from the plane, with one Sc site (the tightest) left empty 1.8 Å away", "such_places_per_nm2": 0.86, "r²SCAN": {"site_without_the_guest": {"neighbours": "11 Al at a mean 2.92 Å", "Voronoi_volume_A3": 18.4}, "guest_off_that_site_A": 1.76, "guest_to_neighbours_A": {"Al": [2.33, 2.41, 2.41, 2.65], "Sc": [2.97]}, "guest_Voronoi_volume_A3": 18.5, "largest_move_of_the_host_A": 0.37, "guest_Bader_charge_e": -1.83, "segregation_energy_eV": -1.49}}], "lowest_form": {"segregation_energy_eV": {"r²SCAN": -3.64, "PBEsol": -3.13, "RPBE": -3.11}, "agreement": "The methods agree on the sign. In r²SCAN, PBEsol and RPBE the interface binds the guest. They span 0.53 eV, or 15% of the largest."}, "cohesion": {"method": "The cell is parted between its two materials by 13 Å of vacuum, with a dipole correction, and relaxed. The change in the work of separation is the guest's energy on the faces less that in its lowest form at the interface (Rice and Wang's measure), so a positive one strengthens it and a negative one embrittles it. This is ideal brittle parting, with no plasticity, and it matters only as far as the guest gathers there. r²SCAN relaxed 4 of the potential's forms on the faces. The two materials stay joined at the cell's second interface.", "lab_check": "This sort missed its lab check, of the sign of a guest's effect on adhesion. With the guest in the lowest form that counted on either face, r²SCAN (in some cases r²SCAN+rVV10) had the right sign in 12 of 13 cases where it lowers a measured adhesion, and in 6 of 11 where it raises one (3 of 11 before we found values on oxides' faces unsound, and stopped counting them). With the guest kept on the wire's face those were 9 of 13 and 9 of 11. Most of the measurements are loose, and a bare face can be far more reactive than a real one.", "doubts": ["Some of these results are doubtful; see the notes after them."], "with_the_guest_on_the_face_of_the_wire": {"form": "0.5 Å beneath the outermost plane of the face of Al3Sc, though open to the vacuum, with one Sc site left empty 2.9 Å away", "r²SCAN": {"site_without_the_guest": {"neighbours": "6 Al at a mean 2.97 Å and 1 Sc at a mean 3.11 Å"}, "guest_off_that_site_A": 2.85, "guest_to_neighbours_A": {"Al": [2.45, 2.52, 2.86, 3.05], "Sc": [2.64, 2.65]}, "largest_move_of_the_host_A": 0.53, "change_in_work_function_eV": 0.29, "segregation_energy_eV": -4.64}, "change_in_work_of_separation_eV_per_guest": {"r²SCAN": -1.0, "PBEsol": -1.28, "RPBE": -1.07}, "at_this_coverage": {"r²SCAN": {"J_m2": -0.14, "percent_of_the_clean_work": -3.8}}, "agreement": "The methods agree on the sign. In r²SCAN, PBEsol and RPBE it lowers the work of this parting, which may not be the easiest. They span 0.28 eV, or 22% of the largest."}, "with_the_guest_on_the_face_of_the_other_material": "No form there counted, so there's no value, though that parting may be the easier one.", "notes_on_the_results": {"doubts": ["In r²SCAN, PBEsol and RPBE, on the faces, the cell without the guest is magnetic, and the guest can change its moments.", "The clean Al3Sc parts more easily within itself, so this isn't where the joint would break, and its own atoms may also gain by staying on the other face.", "So its faces are metastable, and the value of a guest that disturbs them is unsure by up to about 1.0 eV."]}}, "structure": {"about": "The lowest form at the interface, relaxed in r²SCAN, in Å, from the guest outwards. The interface is normal to z.", "cell": [[11.558, 0.0, 0.0], [-5.779, 10.01, 0.0], [0.389, -1.811, 26.69]], "atoms": "S 0.00 0.00 0.00; Al 1.10 -1.07 -1.78; Al -0.30 1.41 -1.97; Sc -2.05 -1.34 0.29; Sc -1.29 2.06 0.53; N 1.20 -0.45 2.96; N -1.93 -1.25 2.45; Al 2.60 1.40 -1.63; N -1.05 1.89 2.59; Al 0.74 1.34 3.11; Al -0.13 -1.73 3.05; Al 2.37 2.77 0.67; Al -3.09 1.38 -1.77; Al -0.46 -3.39 -1.77; Al -2.35 0.55 3.06; Al 0.21 -4.09 0.59; N 2.09 2.63 2.57; Al 4.21 0.43 0.66; N 0.31 -3.57 2.45; Sc 1.16 0.60 -4.15; Al 2.96 -0.95 3.16; Al -4.31 0.89 0.57; Sc 1.14 3.99 -1.64; Al -0.37 -1.87 -4.04; Al -1.78 0.53 -4.07; Al 2.37 -3.52 -1.50; Sc 4.01 -1.10 -1.75; Al -1.76 3.88 -1.66; Al 3.71 -2.75 0.66; N -4.15 1.10 2.51; Al -3.27 -3.37 -1.70; Al -4.55 -1.01 -1.82; Al -0.32 4.95 0.68; N 4.30 0.32 2.58; Al -1.47 3.68 3.15; N 3.41 -2.73 2.58; Al -3.22 -2.51 3.10; Al -0.30 3.12 -4.13; Al 2.55 -1.91 -4.11; Al -2.70 -4.50 0.64; N 0.74 1.43 5.03; N -0.19 -1.78 4.99; Al 3.86 2.10 3.13; Al 2.08 -4.00 3.10; Al 1.18 -0.43 5.34; Al -3.11 4.50 0.66; N -2.35 0.57 4.97; Al -3.20 -1.89 -4.09; Al 1.63 4.42 3.12; Al 2.56 3.10 -4.04; Al 4.01 0.59 -4.07; N -2.81 -4.33 2.58; Al -1.02 -4.83 3.10; N -3.23 4.21 2.56; Al -1.03 1.88 5.54; Al -1.91 -1.22 5.55; N 3.05 -0.96 5.09; Al -3.23 3.08 -4.04; Al 1.08 -4.40 -4.02; Al -4.55 2.90 3.09; Sc -4.69 0.61 -4.09; Sc -1.81 -4.42 -4.07; Al -5.48 -0.19 3.12; Sc -4.69 3.90 -1.62; N -1.48 3.69 5.04; N -3.23 -2.50 5.00; Al -0.35 -0.27 -6.46; Al -6.11 1.43 -1.61; Al 2.08 2.67 5.56; Al 0.30 -3.52 5.56; Al 5.43 -3.53 -1.70; N 3.87 2.12 5.05; N 2.08 -4.02 5.00; Al 5.19 -3.27 3.13; N 1.65 4.45 5.01; Al 1.09 2.25 -6.47; Al 2.55 -0.28 -6.47; Sc 6.55 -2.28 0.57; Al -4.09 1.11 5.53; N -1.01 -4.81 5.00; Sc -1.81 2.23 -6.45; Al 3.43 -2.76 5.56; Al 4.33 0.34 5.61; Sc 1.09 -2.78 -6.44; Al 5.46 -1.92 -4.11; Sc 3.97 -4.41 -4.00; Al -3.26 -0.27 -6.46; Al -1.80 -2.78 -6.45; Al -6.46 3.25 0.70; N 6.54 -1.99 2.64; N -4.55 2.90 4.99; N -5.46 -0.16 5.04; N 1.18 -0.41 7.36; Al -2.79 -4.29 5.55; N -6.33 3.38 2.63; Al -3.25 4.20 5.55; N -1.02 1.89 7.45; N -1.91 -1.19 7.45; Sc 3.98 2.24 -6.42; N 5.20 -3.27 5.03; Al -6.12 3.10 -4.04; Al -0.37 4.74 -6.45; N 5.64 -5.07 2.62; Al 3.98 -2.78 -6.45; Al 0.77 1.38 7.96; Al -0.12 -1.69 7.97; N 2.09 2.70 7.45; N 0.33 -3.50 7.46; Al -4.69 2.24 -6.45; Al -2.30 0.61 8.02; Al 2.52 4.73 -6.44; Al 5.42 -0.28 -6.46; Al 2.90 -0.99 7.90; N -4.07 1.12 7.44; Al -3.25 4.74 -6.43; N 3.41 -2.77 7.46; Al -7.57 3.93 -1.69; N 4.34 0.36 7.59; Al 6.55 -1.99 5.51; Al -1.45 3.68 7.98; Al -0.37 1.37 -8.83; Al 1.08 -1.14 -8.82; Al -3.22 -2.48 7.99; N -2.78 -4.28 7.46; Al -6.33 3.42 5.52; Sc -1.82 -1.13 -8.83; Al 3.87 2.26 7.93; Al 6.88 -4.38 -4.06; N -3.24 4.20 7.45; Al 2.09 -4.04 8.02; Al 2.52 1.37 -8.82; Al -1.00 -4.78 7.99; Al 5.66 -5.06 5.56; Al -3.26 1.38 -8.83; Al -0.38 -3.63 -8.82; Al -5.34 -0.20 7.93; Al -4.55 2.90 7.99; Sc 1.06 3.88 -8.83; Sc 3.97 -1.14 -8.84; Al -1.82 3.88 -8.82; Sc 6.87 -2.78 -6.48; Al 2.52 -3.63 -8.81; N 0.81 1.43 9.88; N -0.10 -1.68 9.89; Al -4.70 -1.12 -8.83; Al 5.20 -3.25 7.99; Al -6.13 4.74 -6.43; Al -3.26 -3.63 -8.83; N 6.56 -1.99 7.42; N -2.28 0.62 9.95; N 2.97 -0.93 9.83; N -6.31 3.45 7.42; Al 1.22 -0.36 10.48; N 5.66 -5.04 7.46; N -1.44 3.70 9.87; N -3.23 -2.46 9.89; Al 4.34 0.37 9.77; Al -0.95 1.95 10.50; Al -1.88 -1.20 10.49; Sc -4.70 3.89 -8.82; N 3.90 2.20 9.84; Al -6.15 1.38 -8.81; N 2.09 -4.04 9.95; Al 5.41 -3.64 -8.83; N -0.99 -4.78 9.89; Al 0.32 -3.47 10.48; Al 2.13 2.70 10.51; N -5.41 -0.17 9.83; Sc 1.07 0.48 -11.17; N -4.54 2.88 9.89; Al -4.09 1.10 10.51; Al 3.42 -2.71 10.50; Al -1.83 0.51 -11.21; Al -0.40 -1.99 -11.21; N 5.18 -3.22 9.88; Al -0.39 3.00 -11.23; Al -2.76 -4.24 10.49; Al 2.53 -1.99 -11.21; Al -3.20 4.15 10.49; Al 2.48 3.01 -11.18; Al -3.27 -1.98 -11.22; Al 3.97 0.51 -11.18; Al -3.29 3.04 -11.21; Sc -4.70 0.54 -11.17; Al 7.42 -5.53 8.02; Al -7.60 3.88 -8.81; Al 6.53 -1.97 10.49; Al 1.04 5.50 -11.21; Sc -1.83 5.52 -11.17; Al 5.41 -1.98 -11.24; Al -6.30 3.43 10.49; Al 5.60 -5.01 10.49; Al -6.17 3.04 -11.18; Al 1.42 0.29 13.11; Al -0.01 -2.16 13.03; Sc -1.52 0.35 13.13; Al -0.05 2.81 13.07; Al -4.73 5.53 -11.23; Al -2.91 -2.14 13.03; N 7.42 -5.50 9.95; Al 2.92 -2.15 13.13; Al -2.92 2.90 13.07; Al 2.86 2.80 13.14; Al -4.39 0.38 13.13; Sc 4.32 0.34 13.22; Al -1.47 -4.67 13.04; Sc 1.45 -4.61 13.13; Al 5.81 -2.13 13.10; Al 4.37 -4.67 13.06; Sc -7.64 5.53 -11.17; Al -5.84 2.87 13.11; Sc 7.24 -4.70 13.13"}, "notes_on_the_results": {"doubts": ["The clean interface is only metastable. "]}, "run_times": ["relaxations with the learned potential PET-MAD, which propose the guest's sites, 3 runs (108 to 212 atoms): 122 to 508 s each on 16 vCPUs (AMD EPYC, Intel Xeon).", "r²SCAN relaxation, 13 runs (108 to 212 atoms): 79 to 1,801 s each on 8 vCPUs (AMD EPYC, Intel Xeon).", "r²SCAN single point, with a search for lower electronic states, in the DFT code, 2 runs (108 atoms): 355 to 375 s each on 8 vCPUs (AMD EPYC).", "PBEsol stresses of the perfect crystal, for its lattice, in the DFT code (4 atoms): 5 s on 16 vCPUs (AMD EPYC).", "PBEsol single point, with a search for lower electronic states, in the DFT code, 2 runs (108 atoms): 85 to 137 s each on 8 vCPUs (AMD EPYC).", "RPBE stresses of the perfect crystal, for its lattice, in the DFT code (4 atoms): 5 s on 16 vCPUs (AMD EPYC).", "RPBE single point, with a search for lower electronic states, in the DFT code, 2 runs (108 atoms): 108 to 166 s each on 8 vCPUs (AMD EPYC).", "r²SCAN single point, with a search for lower electronic states, in the DFT code, 6 runs (212 atoms): 709 to 1,739 s each on 16 vCPUs (AMD EPYC, AMD EPYC 9755, Intel Xeon).", "PBEsol single point, with a search for lower electronic states, in the DFT code (212 atoms): 679 s on 16 vCPUs (Intel Xeon).", "PBEsol single point, with a search for lower electronic states, in the DFT code, 2 runs (212 atoms): 20 to 82 s each on one H200.", "RPBE single point, with a search for lower electronic states, in the DFT code (212 atoms): 414 s on 16 vCPUs (AMD EPYC).", "RPBE single point, with a search for lower electronic states, in the DFT code, 2 runs (212 atoms): 22 to 90 s each on one H200.", "r²SCAN relaxation, 5 runs (212 atoms): 701 to 2,671 s each on 16 vCPUs (AMD EPYC, AMD EPYC 9755, Intel Xeon).", "r²SCAN single point, with a search for lower electronic states, in the DFT code (212 atoms): 120 s on one H200.", "r²SCAN relaxation, 2 runs (212 atoms): 35 to 37 s each on one H100.", "r²SCAN single point, with a search for lower electronic states, in the DFT code (212 atoms): 125 s on one H100.", "r²SCAN single point, with a search for lower electronic states, in the DFT code (212 atoms): 1,220 s on 32 vCPUs (AMD EPYC).", "PBEsol single point, with a search for lower electronic states, in the DFT code (212 atoms): 81 s on one H100.", "RPBE single point, with a search for lower electronic states, in the DFT code (212 atoms): 91 s on one H100.", "PBEsol single point, with a search for lower electronic states, in the DFT code (212 atoms): 1,592 s on 32 vCPUs (AMD EPYC 9755).", "RPBE single point, with a search for lower electronic states, in the DFT code (212 atoms): 1,755 s on 32 vCPUs (AMD EPYC 9755)."]}